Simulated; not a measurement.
{"formula": "Bi6TiO8(PO4)2", "space_group": "C2", "property": "band gap", "method": {"name": "HSE06, without phonons or spin–orbit coupling, but for the values that name the coupling", "program": "dft"}, "notes": ["HSE06's band edges were sought on its k-mesh, at points where the ground state's bands lie at or near their edges, and where its own levels pointed to a narrower gap. So a place that symmetry doesn't fix is usually taken from those bands, and is only rough.", "The change that spin–orbit coupling makes to the gap is from HSE06 made self-consistent with it.", "Coordinates of k are in the reciprocal axes of the conventional cell."], "structure": {"cell": {"a": 15.32, "b": 5.401, "c": 11.311, "beta": 132.47}, "sites": [["Bi", "4c", 0.0108, 0, 0.6779], ["Bi", "4c", 0.161, 0.4523, 0.9857], ["Bi", "4c", 0.1615, 0.4982, 0.6524], ["Ti", "2a", 0, 0.0185, 0], ["P", "4c", 0.1421, 0.5344, 0.2712], ["O", "2b", 0, 0.254, 0.5], ["O", "2b", 0, 0.7428, 0.5], ["O", "4c", 0.0671, 0.5187, 0.3156], ["O", "4c", 0.0878, 0.0715, 0.9439], ["O", "4c", 0.1017, 0.7726, 0.1633], ["O", "4c", 0.1143, 0.3101, 0.1638], ["O", "4c", 0.1681, 0.2652, 0.8178], ["O", "4c", 0.1725, 0.7612, 0.8224], ["O", "4c", 0.2253, 0.0567, 0.5912]], "relaxed_in": "r²SCAN", "starting_structure": "a calculated one from the Materials Project"}, "values": {"band_gap_eV": 4.05, "gap_type": "indirect", "valence_top_at": "near k = (0, 0.2, 0)", "conduction_bottom_at": "zone-boundary point k = (1, 0, 0)", "least_direct_gap_eV": 4.1, "least_direct_gap_at": "Γ", "band_gap_with_spin_orbit_eV": 3.79, "gap_type_with_spin_orbit": "indirect, but nearly direct", "least_direct_gap_with_spin_orbit_eV": 3.8}, "ground_state": {"method": "r²SCAN", "program": "dft", "energy_above_hull_meV_per_atom": 0, "band_gap_eV": 2.99, "band_gap_with_spin_orbit_eV": 2.99, "magnetic_order": "none"}, "notes_on_the_results": {"on_the_method": {"known_error": "In our tests on 35 oxides of early transition metals to which it gave over 4 eV, HSE06's gap was always wider than the measured one, mostly an edge of absorption, by 1.0 eV on average."}}, "run_times": {"this_property": ["HSE06 single point with band energies, 2 runs (25 atoms): 43 s (12 k-points, bands at 3 k-points) and 69 s (24 k-points, bands at 2 k-points) on 16 vCPUs (AMD EPYC).", "HSE06+SOC single point with band energies (25 atoms, 12 k-points, bands at 3 k-points): 2.9 min on 32 vCPUs (AMD EPYC).", "Together these used 2.1 vCPU-hours."]}}